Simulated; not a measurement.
{"formula": "CrFe2Ni", "space_group": "I4/mmm", "property": "optical response and colour of a metal", "method": {"name": "r²SCAN", "program": "dft", "known_error": "In our tests on 21 metals, its reflectance near 633 nm missed the measured one by 4 percentage points in the median, but by 19 to 28 in copper, TiN and AuAl₂, and in an earlier test by 38 in VN."}, "notes": ["The spectrum is that of independent particles, without local fields or spin–orbit coupling. The free electrons' damping isn't calculated, but taken as 0.1 eV. The transitions between bands are smeared by 0.1 eV, and their lifetimes, which would smooth peaks and dips, are left out.", "A reflectance is a flat surface's at normal incidence, and the colour is that of its mirror reflection in daylight. They and ε are means over polarisations. The film is free-standing and has that mean ε, and the sunlight is AM1.5G. The sphere is far smaller than the wavelength, and a value for a range is a mean over photon energy.", "These are the figures of the magnetic order that is given, and can change much with that order. The plasma energy and colour can be far off if the moments are false.", "The lowest plasmon is taken as the first energy at which ε₁ rises through zero with an ε₂ under 2, or under 5 if that zero is sharp. The strongest peak of energy loss can lie far higher. Over 8 eV ε₁ often grazes zero, so the plasmon can be many eV wide, and another zero could have counted. Its energy hasn't been tested against measurement.", "The remaining notes are on the crystal's structure and ground state.", "r²SCAN puts the magnetic metals Cr, Fe and Co too low in energy beside many of their compounds, so one that has been made can seem unstable, most of all where that element is among its competing phases.", "r²SCAN can give a metal moments that are too large, or that the real one lacks, and can choose the wrong order."], "structure": {"cell": {"a": 3.565, "c": 7.388}, "sites": [["Cr", "2a", 0, 0, 0], ["Fe", "4d", 0, 0.5, 0.25], ["Ni", "2b", 0, 0, 0.5]], "relaxed_in": "r²SCAN", "starting_structure": "a calculated one from the Alexandria database"}, "values": {"unscreened_plasma_energy_of_free_electrons_eV": 5.02, "polarisation_of_plasmon_and_onset": "none, as they are those of the mean ε", "lowest_plasmon_eV": 12.51, "interband_onset_eV": null, "reflectance_percent": {"450 nm": 60, "550 nm": 60, "633 nm": 60, "650 nm": 60}, "permittivity_at_633_nm": {"ε1": 3.3, "ε2": 34}, "interband_ε2": {"0.5 eV": 14, "0.75 eV": 11, "1 eV": 20, "1.25 eV": 30, "1.5 eV": 38, "2 eV": 33, "3 eV": 25, "5 eV": 7.2}, "colour_CIELAB": {"L*": 82, "a*": 1, "b*": 0, "C*": 1}, "sunlight_absorbed_by_an_opaque_piece_percent": 40, "daylight_through_a_10_nm_film_percent": 14, "width_of_hyperbolic_range_eV": 0.0, "absorption_of_a_small_sphere_in_water_um2_per_um3": {"400 to 700 nm": 9.3, "700 to 1350 nm": 3.4}, "mean_interband_ε2_from_800_to_2500_nm": 22}, "ground_state": {"method": "r²SCAN", "program": "dft", "energy_above_hull_meV_per_atom": 90, "magnetic_order": "ferrimagnetic"}, "notes_on_the_results": {"notes": ["The free electrons' plasma energy is 5.02 eV (5.0 across c and 5.1 along c). The mean ε₁ first rises through zero at 0.82 eV, but with an ε₂ of 17 that is too damped to count as a plasmon. The lowest zero that is sharp, or has little loss, is the plasmon at 12.51 eV.", "Up to 8 eV, the mean ε₂ of the transitions between bands has local peaks of 38 at 1.6 eV and 4.6 at 7.4 eV. It is already over 1 at 0.3 eV, the lowest energy that is looked at, so no onset is given. A clear window, in which it stays under 1 just above the plasmon, is looked for only where the plasmon lies under 5 eV.", "At 633 nm, depending on the polarisation, it reflects 63% across c and 54% along c, a contrast of 8 points by the unrounded values.", "Between 0.5 and 5 eV, a small sphere of it in water absorbs with its most prominent peak at 0.80 eV, where its cross-section for each volume is 4.8 μm² per μm³ and ε is −0.15 + 17i for the polarisation that absorbs most. By 5 eV that cross-section has risen further, to 65. The sphere's plasmon needs ε₁ near −3.5 and a small ε₂.", "From 2.02 eV to 2.86 eV, ε₁ is negative for one polarisation and positive for another, and that is the widest of several such stretches. But to count as hyperbolic it has to be larger in size than ε₂ in both, and no such range is 0.05 eV wide. Within that stretch it comes nearest at 2.24 eV, where ε is −6.3 + 30i across c and 8.6 + 23i along c."]}, "run_times": {"this_property": ["r²SCAN single point with independent-particle optics (4 atoms, 4,500 k-points, 2,250-point k-mesh for the optics, 70 bands, k·p interpolation between the k-points, spin-polarised): 91 s on 4 vCPUs (AMD EPYC)."]}}